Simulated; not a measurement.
{"formula": "Sb3O4F", "space_group": "P2_1/c", "property": "lattice thermal conductivity", "of": {"temperature_K": 300}, "method": {"name": "the phonons' Boltzmann equation with three-phonon, four-phonon and isotope scattering, and wave-like tunnelling between branches, on forces from r²SCAN", "program": "The DFT code, phono3py 4.13 and FourPhonon 1.3, with our own scripts for the force constants", "known_error": "In our test of r²SCAN near 300 K on 44 crystals that are bonded in three dimensions, it lay typically 13% above single crystals' measured values and 50% above polycrystals', and one in ten was off by a factor of 2."}, "notes": ["The crystal is taken as perfectly ordered, and any mixing of its elements on one kind of site, as in a solid solution, would usually lower the conductivity, and greatly if their masses differ widely.", "The conductivity is a mean over directions, for the perfect lattice as it is at 0 K, whether or not that survives to this temperature.", "The force constants were fitted to the forces in 70 randomly displaced supercells, with Born charges found by perturbation theory with r²SCAN.", "The strongest bonds set the cubic forces' share, which says little of a loosely held atom.", "The carriers' medians are weighted by the heat that each mode carries, and that of the free path needn't be the product of the other two. These medians follow whichever modes still carry the heat, so more scattering can raise them.", "Branches are counted from the lowest at each wavevector.", "The phonons' mesh has 147 wavevectors, and a listed mode's share of the heat is that of all its equivalent wavevectors together. The modes nearest Γ also stand for the longer waves that the mesh misses, so their shares, and those of the lowest frequencies, depend on the mesh.", "Tunnelling between branches is in the conductivity, and is left out of the shares of the heat and of the medians.", "An element's sites are numbered in the order in which the structure lists them.", "Wavevectors q are in the reciprocal axes of the conventional cell.", "The values leave out spin–orbit coupling.", "The remaining notes are on the crystal's structure and ground state.", "The gap in r²SCAN is typically 20 to 30% too narrow, by our tests."], "structure": {"cell": {"a": 5.657, "b": 4.788, "c": 20.553, "beta": 94.27}, "sites": [["Sb", "4e", 0.1825, 0.0715, 0.0811], ["Sb", "4e", 0.2092, 0.0587, 0.7348], ["Sb", "4e", 0.3102, 0.5186, 0.9282], ["O", "4e", 0.1045, 0.1231, 0.6423], ["O", "4e", 0.0937, 0.6689, 0.7301], ["O", "4e", 0.1173, 0.6968, 0.4689], ["O", "4e", 0.3775, 0.1685, 0.5297], ["F", "4e", 0.3972, 0.6819, 0.3613]], "relaxed_in": "r²SCAN", "starting_structure": "a calculated one from the Materials Cloud three-dimensional crystals database, as copied in the data set Massive Atomic Diversity"}, "values": {"conductivity_W_per_m_K": 1.3, "conductivity_by_axis_W_per_m_K": {"a": 1.5, "b": 1.2, "c": 1.3}, "principal_conductivities_W_per_m_K": [1.2, 1.2, 1.6], "isotopically_pure_conductivity_W_per_m_K": 1.3, "conductivity_in_100_nm_grains_W_per_m_K": 1.1, "conductivity_by_axis_within_one_100_nm_grain_W_per_m_K": {"a": 1.2, "b": 1.1, "c": 1.1}, "frequency_below_which_heat_is_carried_in_100_nm_grains_cm-1": {"50%": 35, "90%": 220}, "percent_of_heat_by_the_lowest_three_branches_in_100_nm_grains": 42, "lattice_thermal_diffusivity_mm2_per_s": 0.69, "isochoric_heat_capacity_MJ_per_m3_K": 1.94, "heat_carriers": {"median_free_path_nm": 20, "median_speed_km_per_s": 1.5, "median_lifetime_ps": 12, "percent_of_heat_capacity_that_carries_half_the_heat": 0.8}, "frequency_below_which_heat_is_carried_cm-1": {"50%": 30, "90%": 167}, "percent_of_heat_by_frequency_cm-1": {"0 to 50": 77, "50 to 100": 9, "100 to 150": 3, "150 to 200": 2, "200 to 250": 3, "250 to 300": 1, "300 to 350": 0, "350 to 400": 0, "over 400": 5}, "percent_of_heat_by_branch": {"1": 19, "2": 18, "3": 12, "4": 11, "5": 8, "6": 5, "7 to 96": 27}, "modes_that_carry_the_most_heat": [{"branch": 1, "at": "q = (0, 0, 1/3)", "equivalent_wavevectors": 2, "frequency_cm-1": 9, "speed_km_per_s": 1.6, "lifetime_ps": 110, "percent_of_heat": 3.0}, {"branch": 4, "at": "q = (0, 0, 1/3)", "equivalent_wavevectors": 2, "frequency_cm-1": 18, "speed_km_per_s": 3.2, "lifetime_ps": 27, "percent_of_heat": 2.8}, {"branch": 1, "at": "q = (1/7, 0, 0)", "equivalent_wavevectors": 2, "frequency_cm-1": 13, "speed_km_per_s": 1.6, "lifetime_ps": 58, "percent_of_heat": 2.8}, {"branch": 3, "at": "q = (1/7, 0, 0)", "equivalent_wavevectors": 2, "frequency_cm-1": 28, "speed_km_per_s": 2.5, "lifetime_ps": 23, "percent_of_heat": 2.8}, {"branch": 2, "at": "q = (0, 1/7, 1/3)", "equivalent_wavevectors": 4, "frequency_cm-1": 19, "speed_km_per_s": 1.8, "lifetime_ps": 22, "percent_of_heat": 2.7}, {"branch": 5, "at": "q = (1/7, 0, −1/3)", "equivalent_wavevectors": 2, "frequency_cm-1": 33, "speed_km_per_s": 2.7, "lifetime_ps": 21, "percent_of_heat": 2.5}, {"branch": 3, "at": "q = (0, 1/7, 0)", "equivalent_wavevectors": 2, "frequency_cm-1": 24, "speed_km_per_s": 2.4, "lifetime_ps": 18, "percent_of_heat": 2.3}, {"branch": 2, "at": "q = (1/7, 0, 0)", "equivalent_wavevectors": 2, "frequency_cm-1": 14, "speed_km_per_s": 1.6, "lifetime_ps": 42, "percent_of_heat": 2.1}], "heat_capacity_weighted_anharmonic_linewidth_percent_of_frequency": 3.1, "cubic_forces_at_classical_thermal_displacements_percent_of_harmonic": 16, "four_phonon_percent_of_heat_carrying_phonons_scattering": 13, "tunnelling_percent_of_conductivity": 20}, "ground_state": {"method": "r²SCAN", "program": "dft", "energy_above_hull_meV_per_atom": 0, "magnetic_order": "none"}, "notes_on_the_results": {"notes": ["The direction of the lowest principal value lies 29° from the normal to a and b.", "The conductivity would be 13% higher without four-phonon scattering, and unchanged in the relaxation-time approximation.", "Our own correction for the longest sound waves, which phono3py's mesh samples poorly, gives 13% of the conductivity.", "The grains' walls are taken to scatter every phonon. The conductivity in grains includes 0.27 W/(m K) of tunnelling, which was calculated again with the walls' scattering added to the modes' widths. The values by axis within one grain include tunnelling.", "Tunnelling isn't calculated again for the mean values without four-phonon scattering and with one isotope of each element, but is held at 0.26 W/(m K).", "By the fitted force constants, the lowest optical mode at Γ is 21 cm⁻¹, moving the atoms mostly along a, with 82% of its kinetic energy on Sb (41% on Sb3 and 37% on Sb1) and 13% on O; and the lowest mode of the waves that double the cell, at q = (0, 0, 1/2), is 13 cm⁻¹, moving the atoms mostly along a, with 82% of its kinetic energy on Sb (30% on Sb3 and 29% on Sb1) and 14% on O. Under 40 cm⁻¹ the fit can be off by tens of cm⁻¹, and can hide a weak instability. A mode can be low because its atoms are heavy, so these shares needn't show which atom is held most loosely.", "A separate calculation of its harmonic spectrum, by frozen waves, found no imaginary mode at its own wavevectors."]}, "run_times": {"this_property": ["Drawing of randomly displaced supercells: 3 s on 4 vCPUs (AMD EPYC).", "r²SCAN single point, 74 runs: from 11 s (128 atoms, 2 k-points) to 44 s (160 atoms, 3 k-points) on 16 vCPUs, summing to 29 min.", "r²SCAN DFPT permittivity and Born charges with their ground state (32 atoms, 16 k-points, further k-points of its own for the field's response): 51 s on 16 vCPUs (AMD EPYC).", "phono3py and FourPhonon, phonon Boltzmann transport with three-phonon scattering and randomly sampled four-phonon processes, after a fit of force constants to given forces (32 atoms, 147 three-phonon q-points): 9.9 min on 16 vCPUs (AMD EPYC).", "Together these used 11 vCPU-hours."]}}